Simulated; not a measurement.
{"formula": "MnCl2", "space_group": "R-3m", "property": "formation and cohesive energy", "units": {"formation energy": "eV per atom", "cohesive energy": "eV per atom"}, "notes": ["These energies are for 0 K, without zero-point motion, and without spin–orbit coupling unless their method names it.", "The starting structure is a calculated one from the Alexandria database, with 3 atoms in the primitive cell.", "The ground states with a U are in r²SCAN+U+rVV10 (U = 1.7 eV on Mn) and PBE+U (U = 3.9 eV on Mn).", "Each ground state has the lowest of a few collinear magnetic orders, which needn't be the real crystal's.", "A method without structure_from relaxed the crystal itself. Its time sums all of its runs on this crystal, with any search of magnetic orders. A method with structure_from starts from that ground state, whose runs its time leaves out, and so does one with relaxed_again_from, which then relaxes the crystal by its own method. Runs on elements and free atoms, which many crystals share, are mostly left out too. Machines differ, so like runs' times can differ severalfold. K-points are counted before symmetry."], "caution": "Some of these results are doubtful; see the notes after them.", "calculated": {"learned potentials": [{"method": "MACE-MPA-0 (a learned potential that was trained on PBE), at its own relaxed structure and not DFT's", "program": "UPET 0.3.1; MACE 0.3.16; ASE 3.30", "values": {"formation energy": -1.085}, "vCPU_hours": 0.43, "longest_run": "The learned potentials MACE-MPA-0, PET-MAD, PET-OMat and PET-OMATPES, relaxation in each (24 atoms): 66 s on 4 vCPUs (AMD EPYC)", "time_is_shared_with": ["PET-OMATPES"]}, {"method": "PET-OMATPES (a learned potential that was trained on r²SCAN), at its own relaxed structure and not DFT's", "program": "UPET 0.3.1; MACE 0.3.16; ASE 3.30", "values": {"formation energy": -1.661}, "vCPU_hours": 0.43, "longest_run": "The learned potentials MACE-MPA-0, PET-MAD, PET-OMat and PET-OMATPES, relaxation in each (24 atoms): 66 s on 4 vCPUs (AMD EPYC)", "time_is_shared_with": ["MACE-MPA-0"]}], "the local density approximation": [{"method": "LDA", "program": "our DFT code", "notes": ["Its PAW files were made for PBE, and in tests two programs' LDA formation energies typically differed by 0.01 eV per atom, and by 0.02 in oxides."], "values": {"formation energy": -1.018}, "magnetic_order": "antiferromagnetic", "vCPU_hours": 0.78, "longest_run": "Our DFT code, LDA relaxation (6 atoms, 80 k-points, spin-polarised, 8 steps): 66 s on 4 vCPUs (Intel Xeon)"}], "GGAs": [{"method": "BLYP", "program": "our DFT code", "caution": "Some of these results are doubtful; see the notes after them.", "values": {"formation energy": -1.177}, "magnetic_order": "antiferromagnetic", "vCPU_hours": 0.72, "longest_run": "Our DFT code, BLYP relaxation, unconverged (3 atoms, 108 k-points, spin-polarised, 31 steps): 2.0 min on 4 vCPUs (Intel Xeon)", "notes_on_the_results": {"notes": ["Its relaxation moved far from the starting structure, so its bonding may differ from the real crystal's.", "Its layers, chains or molecules are all but unbound in this functional, so its volume probably depends on where the relaxation stopped."]}}, {"method": "PBE", "program": "VASP 6.6.1", "values": {"formation energy": -1.107}, "magnetic_order": "antiferromagnetic"}, {"method": "PBE", "program": "our DFT code", "values": {"formation energy": -1.115}, "magnetic_order": "antiferromagnetic", "vCPU_hours": 0.93, "longest_run": "Our DFT code, PBE relaxation (12 atoms, 128 k-points, spin-polarised, 6 steps): 76 s on 16 vCPUs (Intel Xeon)"}, {"method": "PBEsol", "program": "our DFT code", "values": {"formation energy": -1.04}, "magnetic_order": "antiferromagnetic", "vCPU_hours": 0.72, "longest_run": "Our DFT code, PBEsol single point with band energies (12 atoms, 200 k-points, bands at 86 k-points, spin-polarised): 34 s on 16 vCPUs (Intel Xeon)"}, {"method": "PBEsol", "program": "VASP 6.6.1", "values": {"formation energy": -1.032}, "magnetic_order": "antiferromagnetic"}, {"method": "revPBE", "program": "our DFT code", "caution": "Some of these results are doubtful; see the notes after them.", "values": {"formation energy": -1.114}, "magnetic_order": "antiferromagnetic", "vCPU_hours": 0.71, "longest_run": "Our DFT code, revPBE relaxation (6 atoms, 72 k-points, spin-polarised, 19 steps): 2.0 min on 4 vCPUs (Intel Xeon)", "notes_on_the_results": {"notes": ["Its layers, chains or molecules are all but unbound in this functional, so its volume probably depends on where the relaxation stopped."]}}, {"method": "RPBE", "program": "our DFT code", "values": {"formation energy": -1.148}, "magnetic_order": "antiferromagnetic", "vCPU_hours": 0.72, "longest_run": "Our DFT code, RPBE relaxation (6 atoms, 72 k-points, spin-polarised, 13 steps): 53 s on 4 vCPUs (Intel Xeon)"}], "GGAs with dispersion forces": [{"method": "BEEF-vdW", "program": "VASP 6.6.1", "values": {"formation energy": -1.352}, "magnetic_order": "antiferromagnetic"}, {"method": "optB86b-vdW", "program": "VASP 6.6.1", "values": {"formation energy": -1.259}, "magnetic_order": "antiferromagnetic"}, {"method": "optB88-vdW", "program": "VASP 6.6.1", "values": {"formation energy": -1.314}, "magnetic_order": "antiferromagnetic"}, {"method": "PBE+D3", "program": "our DFT code", "caution": "Some of these results are doubtful; see the notes after them.", "values": {"formation energy": -1.239}, "magnetic_order": "antiferromagnetic", "vCPU_hours": 0.78, "longest_run": "Our DFT code, PBE+D3 relaxation (12 atoms, 216 k-points, spin-polarised, 2 steps): 41 s on 16 vCPUs (Intel Xeon)"}, {"method": "rev-vdW-DF2", "program": "VASP 6.6.1", "values": {"formation energy": -1.219}, "magnetic_order": "antiferromagnetic"}, {"method": "revPBE+D3", "program": "our DFT code", "caution": "Some of these results are doubtful; see the notes after them.", "values": {"formation energy": -1.32}, "magnetic_order": "antiferromagnetic", "vCPU_hours": 0.88, "longest_run": "Our DFT code, revPBE+D3 relaxation (6 atoms, 432 k-points, spin-polarised, 7 steps): 47 s on 16 vCPUs (Intel Xeon)"}, {"method": "rVV10", "program": "VASP 6.6.1", "values": {"formation energy": -1.226}, "magnetic_order": "antiferromagnetic"}, {"method": "vdW-DF-cx", "program": "VASP 6.6.1", "values": {"formation energy": -1.205}, "magnetic_order": "antiferromagnetic", "notes_on_the_results": {"notes": ["Its formation energy is from antiferromagnetic fcc Mn (space group Fm-3m, not its usual form) and Cl₂ molecules."]}}, {"method": "vdW-DF2", "program": "VASP 6.6.1", "values": {"formation energy": -1.375}, "magnetic_order": "antiferromagnetic"}, {"method": "vdW-DF3-opt2", "program": "VASP 6.6.1", "values": {"formation energy": -1.23}, "magnetic_order": "antiferromagnetic", "notes_on_the_results": {"notes": ["Its formation energy is from antiferromagnetic fcc Mn (space group Fm-3m, not its usual form) and Cl₂ molecules."]}}, {"method": "BEEF-vdW, with its ensemble's spread", "program": "VASP 6.6.1", "relaxed_again_from": "r²SCAN+U+rVV10", "magnetic_order_of_its_ground_state": "antiferromagnetic", "uncertainty_of_the_calculation": {"formation energy": 0.24}, "values": {"formation energy": -1.35}}], "meta-GGAs": [{"method": "LAK", "program": "VASP 6.6.1", "values": {"formation energy": -1.777}, "magnetic_order": "ferromagnetic, undecided"}, {"method": "MS2", "program": "VASP 6.6.1", "values": {"formation energy": -1.321}, "magnetic_order": "antiferromagnetic", "notes_on_the_results": {"notes": ["Its formation energy is from antiferromagnetic distorted δ-Mn (space group I4/mmm, not its usual form) and Cl₂ molecules."]}}, {"method": "revTPSS", "program": "VASP 6.6.1", "notes": ["In our tests this functional took one or more elements, which it isn't run on, to energies that seem too low by over 0.1 eV per atom. A compound could do the same."], "values": {"formation energy": -1.138}, "magnetic_order": "antiferromagnetic"}, {"method": "r²SCAN", "program": "our DFT code", "notes": ["Its formation energy is from antiferromagnetic δ-Mn (space group Im-3m, lower in r²SCAN than its usual form) and Cl₂ molecules."], "values": {"formation energy": -1.618, "cohesive energy": 3.56}, "magnetic_order": "antiferromagnetic", "vCPU_hours": 1.1, "longest_run": "Our DFT code, r²SCAN relaxation (6 atoms, 72 k-points, spin-polarised, 12 steps): 1.9 min on 4 vCPUs (Intel Xeon)"}, {"method": "r²SCAN", "program": "VASP 6.6.1", "notes": ["Its formation energy is from antiferromagnetic δ-Mn (space group Im-3m, lower in r²SCAN than its usual form) and Cl₂ molecules."], "values": {"formation energy": -1.616, "cohesive energy": 3.55}, "magnetic_order": "antiferromagnetic"}, {"method": "r²SCAN", "program": "ABINIT 10.8.3", "notes": ["Its formation energy is from antiferromagnetic δ-Mn (space group Im-3m, lower in r²SCAN than its usual form) and Cl₂ molecules."], "values": {"formation energy": -1.614}, "magnetic_order": "antiferromagnetic"}, {"method": "r²SCAN+D3", "program": "our DFT code", "caution": "Some of these results are doubtful; see the notes after them.", "values": {"formation energy": -1.688}, "magnetic_order": "antiferromagnetic", "vCPU_hours": 1.2, "longest_run": "Our DFT code, r²SCAN+D3 relaxation (12 atoms, 216 k-points, spin-polarised, 6 steps): 86 s on 16 vCPUs (Intel Xeon)"}, {"method": "r²SCAN+D4", "program": "our DFT code", "values": {"formation energy": -1.674}, "magnetic_order": "antiferromagnetic", "vCPU_hours": 1.4, "longest_run": "Our DFT code, r²SCAN+D4 relaxation (12 atoms, 216 k-points, spin-polarised, 5 steps): 2.4 min on 16 vCPUs (Intel Xeon)"}, {"method": "r²SCAN+rVV10", "program": "our DFT code", "values": {"formation energy": -1.669, "cohesive energy": 3.7}, "magnetic_order": "antiferromagnetic", "vCPU_hours": 1.5, "longest_run": "Our DFT code, r²SCAN+rVV10 relaxation (12 atoms, 216 k-points, spin-polarised, 6 steps): 1.9 min on 16 vCPUs (Intel Xeon)", "notes_on_the_results": {"notes": ["Its formation energy is from antiferromagnetic δ-Mn (space group Im-3m, lower in r²SCAN+rVV10 than its usual form) and Cl₂ molecules."]}}, {"method": "SCAN", "program": "VASP 6.6.1", "values": {"formation energy": -1.57}, "magnetic_order": "antiferromagnetic"}], "functionals with a Hubbard U": [{"method": "PBE+U", "program": "our DFT code", "is_fitted_to_such_measurements": true, "notes": ["The reference energies of O₂, F₂, Cl₂ and each metal with a U, and most values of U, were fitted to measured formation enthalpies, which may have included this crystal's."], "values": {"formation energy": -1.658}, "magnetic_order": "ferromagnetic, undecided", "vCPU_hours": 0.18, "longest_run": "Our DFT code, PBE+U relaxation (3 atoms, 108 k-points, spin-polarised, 9 steps): 22 s on 4 vCPUs (Intel Xeon)"}, {"method": "r²SCAN+U+rVV10", "program": "our DFT code", "is_fitted_to_such_measurements": true, "notes": ["The reference energies of O₂, F₂, Cl₂ and each metal with a U, and most values of U, were fitted to measured formation enthalpies, which may have included this crystal's."], "values": {"formation energy": -1.635}, "magnetic_order": "antiferromagnetic", "vCPU_hours": 0.61, "longest_run": "Our DFT code, r²SCAN+U+rVV10 relaxation (3 atoms, 108 k-points, spin-polarised, 10 steps): 45 s on 4 vCPUs (Intel Xeon)"}], "hybrid functionals": [{"method": "B3LYP", "program": "our DFT code", "caution": "Some of these results are doubtful; see the notes after them.", "values": {"formation energy": -1.649}, "magnetic_order": "antiferromagnetic, undecided", "vCPU_hours": 28, "longest_run": "Our DFT code, B3LYP relaxation (12 atoms, 36 k-points, spin-polarised, 21 steps): 79 min on 16 vCPUs (Intel Xeon)", "notes_on_the_results": {"notes": ["Its relaxation moved far from the starting structure, so its bonding may differ from the real crystal's.", "Its layers, chains or molecules are all but unbound in this functional, so its volume probably depends on where the relaxation stopped."]}}, {"method": "HSE06", "program": "our DFT code", "values": {"formation energy": -1.627}, "magnetic_order": "antiferromagnetic, undecided", "vCPU_hours": 8.8, "longest_run": "Our DFT code, HSE06 relaxation (12 atoms, 36 k-points, spin-polarised, 9 steps): 15 min on 16 vCPUs (AMD EPYC)"}, {"method": "HSEsol", "program": "our DFT code", "values": {"formation energy": -1.645}, "magnetic_order": "antiferromagnetic", "vCPU_hours": 7.1, "longest_run": "Our DFT code, HSEsol relaxation (12 atoms, 36 k-points, spin-polarised, 8 steps): 12 min on 16 vCPUs (AMD EPYC)"}, {"method": "PBE0", "program": "our DFT code", "values": {"formation energy": -1.637}, "magnetic_order": "antiferromagnetic, undecided", "vCPU_hours": 8.9, "longest_run": "Our DFT code, PBE0 relaxation (12 atoms, 36 k-points, spin-polarised, 9 steps): 18 min on 16 vCPUs (AMD EPYC)"}, {"method": "r²SCAN0", "program": "our DFT code", "values": {"formation energy": -1.841}, "magnetic_order": "ferromagnetic", "vCPU_hours": 6.0, "longest_run": "Our DFT code, r²SCAN0 relaxation (12 atoms, 36 k-points, spin-polarised, 5 steps): 9.6 min on 16 vCPUs (AMD EPYC)"}, {"method": "r²SCANh", "program": "our DFT code", "values": {"formation energy": -1.73}, "magnetic_order": "ferromagnetic, undecided", "vCPU_hours": 4.9, "longest_run": "Our DFT code, r²SCANh relaxation (12 atoms, 36 k-points, spin-polarised, 4 steps): 7.0 min on 16 vCPUs (AMD EPYC)"}], "the RPA": [{"method": "RPA", "program": "VASP 6.6.1", "structure_from": "r²SCAN+U+rVV10", "magnetic_order_of_its_ground_state": "antiferromagnetic", "qualified_as": {"formation energy": "from α-Mn and Cl₂ molecules"}, "uncertainty_of_the_calculation": {"formation energy": 0.06, "cohesive energy": 0.08}, "notes": ["In our tests on six magnetic compounds with O, S or F and no f element, VASP's RPA missed the measured formation enthalpies by 0.05 eV per atom on average (r²SCAN by 0.08), and bound one of them markedly too weakly.", "The RPA's orbitals, r²SCAN's and not PBEsol's, were chosen here partly because they matched measured energies and volumes slightly better, in tests that may have included this crystal."], "values": {"formation energy": -1.66, "cohesive energy": 3.26}}]}, "without_a_value": [{"methods": ["AM05 in VASP"], "why": "It ran, and gave no value of this that we count. Its report says: Elemental Cl couldn't be calculated in AM05, so there is no formation energy."}, {"methods": ["r²SCAN-L in VASP"], "why": "Our set-up doesn't run it."}, {"methods": ["OFR2 in VASP"], "why": "Our set-up doesn't run it."}, {"methods": ["AFQMC on cohesion"], "why": "Our set-up doesn't run it: As it's set up here, AFQMC walks closed shells at one k-point, so it takes only an insulator without moments, and this crystal isn't one."}, {"methods": ["diffusion Monte Carlo on cohesion"], "why": "Our set-up doesn't run it: As it's set up here, diffusion Monte Carlo takes only an insulator without moments, and this crystal isn't one."}], "notes_on_the_results": {"notes_on_several_methods": [{"methods": ["BLYP", "PBE", "PBEsol", "revPBE", "RPBE", "BEEF-vdW"], "note": "Its formation energy is from α-Mn (space group I-43m, taken as ferrimagnetic, unlike the real metal) and Cl₂ molecules."}, {"methods": ["optB86b-vdW", "optB88-vdW", "PBE+D3", "rev-vdW-DF2", "revPBE+D3", "rVV10", "vdW-DF2", "revTPSS"], "note": "Its formation energy is from antiferromagnetic γ-Mn (space group I4/mmm, not its usual form) and Cl₂ molecules."}, {"methods": ["PBE+D3", "revPBE+D3", "r²SCAN+D3", "HSE06+D3"], "note": "D3's coefficients change steeply with this crystal's size, which may have given it a false cell, energy, modulus or magnetic order."}, {"methods": ["LAK", "r²SCAN+D3", "r²SCAN+D4", "SCAN", "B3LYP", "HSE06", "HSEsol", "PBE0", "r²SCAN0", "r²SCANh"], "note": "Its formation energy is from antiferromagnetic δ-Mn (space group Im-3m, not its usual form) and Cl₂ molecules."}]}}